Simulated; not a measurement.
{"formula": "Pr2CBr", "space_group": "P6_3/mmc", "property": "plasma frequency and Fermi velocity", "method": {"name": "r²SCAN", "program": "Our DFT code and BoltzTraP2 26.3.1", "known_error": "In our tests on 28 metals, its plasma frequencies missed the measured ones by 13% in the median and were mostly too high, most of all in the magnets Fe and FeSn, at 1.7 and 2.6 times the measured."}, "notes": ["BoltzTraP2 interpolated the bands from 10192 irreducible k-points. The sums over the Fermi surface are at 300 K, without spin–orbit coupling. The plasma frequency is Drude's, unscreened. All electrons are taken to have one mean free path λ, which isn't calculated. Correlations that make electrons heavier are left out.", "The remaining notes are on the crystal's structure and ground state.", "Pr is calculated as trivalent, with its 4f electrons held in the core, so their moment and levels are left out. Its PAW file is pslibrary's, regenerated with an added f projector that was set by agreement with VASP."], "values": {"plasma_frequency_eV": 3.34, "rms_fermi_velocity_1e5_m_per_s": 5.16, "resistivity_times_mean_free_path_1e-16_ohm_m2": 23.1, "lowest_plasma_frequency_eV": 0.48, "highest_plasma_frequency_eV": 4.08, "resistivity_times_mean_free_path_along_best_axis_1e-16_ohm_m2": 15.5, "resistivity_times_mean_free_path_along_worst_axis_1e-16_ohm_m2": null}, "structure": {"cell": {"a": 3.849, "c": 15.007}, "sites": [["Pr", "4f", "1/3", "2/3", 0.5923], ["C", "2a", 0, 0, 0], ["Br", "2c", "1/3", "2/3", 0.25]], "relaxed_in": "r²SCAN", "starting_structure": "a calculated one from the Materials Project"}, "ground_state": {"method": "r²SCAN", "program": "our DFT code", "energy_above_hull_meV_per_atom": 0, "magnetic_order_without_4f_moments": "none"}, "notes_on_the_results": {"notes": ["The plasma frequency is 4.08 eV in the ab plane and 0.48 along c, with a root mean square of 3.34.", "The resistivity times λ is 15.5 × 10⁻¹⁶ Ω m² in the ab plane and 1000 along c, with a harmonic mean of 23.1. A product of over 999 isn't given as a value, since it is only rough, and the k-mesh's noise can make it far too low."]}, "run_times": {"this_property": ["Our DFT code, r²SCAN single point with band energies, 2 runs (8 atoms, 300 k-points): 12 s (bands at 38 k-points) and 18 s (bands at 99 k-points) on 4 vCPUs (Intel Xeon).", "Our DFT code, r²SCAN single point with band energies, 19 runs (8 atoms, 300 k-points): from 9 s (bands at 320 k-points) to 36 s (bands at 1,456 k-points) on 16 vCPUs, summing to 5.7 min.", "BoltzTraP2, band interpolation and Boltzmann transport, 5 runs (8 atoms): from 3 s (2 bands, 38 irreducible k-points) to 17 s (3 bands, 1,456 irreducible k-points) on 4 vCPUs (AMD EPYC), summing to 31 s.", "BoltzTraP2, band interpolation and Boltzmann transport, 2 runs (8 atoms, 3 bands): 78 s (3,672 irreducible k-points) and 11 min (10,192 irreducible k-points) on 32 vCPUs (Intel Xeon).", "Together these used 8.4 vCPU-hours."]}}